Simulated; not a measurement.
{"formula": "VNi4Zn3", "space_group": "P4/mmm", "property": "plasma frequency and Fermi velocity", "method": {"name": "r²SCAN", "program": "The DFT code and BoltzTraP2 26.3.1", "known_error": "In our tests on 28 metals, its plasma frequencies missed the measured ones by 13% in the median and were mostly too high, most of all in the magnets Fe and FeSn, at 1.7 and 2.6 times the measured."}, "notes": ["BoltzTraP2 interpolated the bands from 546 irreducible k-points. The sums over the Fermi surface are at 300 K, without spin–orbit coupling. The plasma frequency is Drude's, unscreened. All electrons are taken to have one mean free path λ, which isn't calculated. Correlations that make electrons heavier are left out."], "structure": {"cell": {"a": 2.608, "c": 13.614}, "sites": [["V", "1a", 0, 0, 0], ["Ni", "2h", 0.5, 0.5, 0.1272], ["Ni", "2h", 0.5, 0.5, 0.3763], ["Zn", "1b", 0, 0, 0.5], ["Zn", "2g", 0, 0, 0.2535]], "relaxed_in": "r²SCAN", "starting_structure": "a calculated one from the Alexandria database"}, "values": {"plasma_frequency_eV": 4.94, "rms_fermi_velocity_1e5_m_per_s": 4.6, "resistivity_times_mean_free_path_1e-16_ohm_m2": 10.2, "lowest_plasma_frequency_eV": 4.79, "highest_plasma_frequency_eV": 5.24, "resistivity_times_mean_free_path_along_best_axis_1e-16_ohm_m2": 10.1, "resistivity_times_mean_free_path_along_worst_axis_1e-16_ohm_m2": 10.4}, "ground_state": {"method": "r²SCAN", "program": "dft", "energy_above_hull_meV_per_atom": 11, "magnetic_order": "none"}, "notes_on_the_results": {"notes": ["The plasma frequency is 4.79 eV in the ab plane and 5.24 along c, with a root mean square of 4.94. On their own k-mesh, these sums have 0.51 states per eV and atom at the Fermi level.", "The resistivity times λ is 10.1 × 10⁻¹⁶ Ω m² in the ab plane and 10.4 along c, with a harmonic mean of 10.2."]}, "run_times": {"this_property": ["r²SCAN single point with band energies, 4 runs (8 atoms, 484 k-points): from 13 s (bands at 220 k-points) to 18 s (bands at 320 k-points) on 4 vCPUs, summing to 59 s.", "r²SCAN single point with band energies (8 atoms, 484 k-points, bands at 546 k-points): 11 s on 16 vCPUs (AMD EPYC).", "BoltzTraP2, band interpolation and Boltzmann transport, 3 runs (8 atoms): from 9 s (12 bands, 220 irreducible k-points) to 13 s (13 bands, 546 irreducible k-points) on 4 vCPUs (Intel Xeon), summing to 35 s.", "Together these used 9.2 vCPU-minutes."]}}